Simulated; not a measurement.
{"formula": "TiAl2", "space_group": "I4_1/amd", "property": "plasma frequency and Fermi velocity", "method": {"name": "r²SCAN", "program": "The DFT code and BoltzTraP2 26.3.1", "known_error": "In our tests on 28 metals, its plasma frequencies missed the measured ones by 13% in the median and were mostly too high, most of all in the magnets Fe and FeSn, at 1.7 and 2.6 times the measured."}, "notes": ["BoltzTraP2 interpolated the bands from 273 irreducible k-points. The sums over the Fermi surface are at 300 K, without spin–orbit coupling. The plasma frequency is Drude's, unscreened. All electrons are taken to have one mean free path λ, which isn't calculated. Correlations that make electrons heavier are left out."], "values": {"plasma_frequency_eV": 3.37, "rms_fermi_velocity_1e5_m_per_s": 4.65, "resistivity_times_mean_free_path_1e-16_ohm_m2": 21.2, "lowest_plasma_frequency_eV": 2.7, "highest_plasma_frequency_eV": 3.66, "resistivity_times_mean_free_path_along_best_axis_1e-16_ohm_m2": 17.6, "resistivity_times_mean_free_path_along_worst_axis_1e-16_ohm_m2": 35.4}, "structure": {"origin_choice": 2, "cell": {"a": 3.95, "c": 24.164}, "sites": [["Ti", "8e", 0, 0.25, 0.297], ["Al", "8e", 0, 0.25, 0.125], ["Al", "8e", 0, 0.25, 0.7887]], "relaxed_in": "r²SCAN", "starting_structure": "a calculated one from the Materials Project"}, "ground_state": {"method": "r²SCAN", "program": "dft", "energy_above_hull_meV_per_atom": 0, "magnetic_order": "none"}, "notes_on_the_results": {"notes": ["The plasma frequency is 3.66 eV in the ab plane and 2.70 along c, with a root mean square of 3.37.", "The resistivity times λ is 17.6 × 10⁻¹⁶ Ω m² in the ab plane and 35.4 along c, with a harmonic mean of 21.2."]}, "run_times": {"this_property": ["r²SCAN single point with band energies (12 atoms, 256 k-points, bands at 51 k-points): 8 s on 4 vCPUs (AMD EPYC).", "r²SCAN single point with band energies, 4 runs (12 atoms, 256 k-points): from 7 s (bands at 119 k-points) to 13 s (bands at 320 k-points) on 16 vCPUs, summing to 41 s.", "BoltzTraP2, band interpolation and Boltzmann transport, 3 runs (12 atoms, 6 bands): from 5 s (51 irreducible k-points) to 6 s (273 irreducible k-points) on 4 vCPUs (Intel Xeon), summing to 16 s.", "Together these used 13 vCPU-minutes."]}}